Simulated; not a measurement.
{"formula": "Ba3In2", "space_group": "P4_32_12", "property": "relaxed structure and formation energy", "method": {"name": "r²SCAN", "program": "dft", "known_error": "On alloys and other crystals with few anions or none in our tests, it missed measured formation enthalpies by 0.05 eV per atom and volumes by 1.5% on average. Its competing phases and elements may have used any of our builds. Put on one zero, their energies agreed within 0.13 meV per atom in nine of ten, but about one magnetic run in fifty ended in another state."}, "notes": ["A learned potential took the relaxation's first steps, and DFT finished it. No distortion of lower symmetry was looked for, except any that an order of spins or orbitals brings, so the crystal may be unstable against one.", "The hull is built from a list of measured and predicted phases of these elements, in the same method. Most of those were relaxed by a learned potential and then loosely by DFT, which in a few left the potential's cell as it was.", "The states at the Fermi level are averaged over about 0.1 eV.", "A label such as Ba1 counts that element's sites, in the structure's order.", "The formation energy is relative to bcc Ba and tetragonal In."], "caution": "Some of these results are doubtful; see the notes after them.", "values": {"formation_energy_eV_per_atom": -0.492, "energy_above_hull_meV_per_atom": 3, "cohesive_energy_eV_per_atom": 2.67, "band_gap_eV": 0.0, "states_at_fermi_level_per_eV_per_atom": 0.85, "unenhanced_sommerfeld_coefficient_mJ_per_K2_per_mol_of_atoms": 2.0, "density_g_per_cm3": 5.05, "volume_Å3_per_atom": 42.23, "magnetic_order": "ferromagnetic", "kind_of_order_is_decided_in_this_method": false, "net_moment_μB_per_formula_unit": 0.48, "dimensions_of_bonding": 3, "is_polar": false, "nearest_neighbours_Å": {"In–In": 2.91, "Ba–In": 3.53, "Ba–Ba": 3.78}, "neighbours": {"Ba1": "6 Ba (2 at 3.78, 2 at 4.20 and 2 at 4.32 Å) and 6 In (2 at 3.82, 2 at 3.88 and 2 at 3.89 Å)", "Ba2": "6 In at 3.53 to 4.05 Å and 5 Ba at 3.78 to 4.32 Å", "In": "1 In at 2.91 Å and 9 Ba at 3.53 to 4.05 Å"}, "lowest_mixture_of_other_formulas": [{"formula": "BaIn", "space_group": "Cmcm", "share_of_atoms": 0.541, "formation_energy_eV_per_atom": -0.579, "structure_is_from": "the Materials Project"}, {"formula": "Ba28In11", "space_group": "Imm2", "share_of_atoms": 0.459, "formation_energy_eV_per_atom": -0.395, "structure_is_by_analogy": true}], "energy_above_that_mixture_meV_per_atom": 3}, "structure": {"cell": {"a": 6.732, "c": 18.637}, "sites": [["Ba", "4a", 0.1666, 0.1666, 0], ["Ba", "8b", 0.0723, 0.3446, 0.3902], ["In", "8b", 0.0821, 0.1718, 0.7933]], "relaxed_in": "r²SCAN", "before_relaxation": {"source": "a guess, made by putting other elements into another crystal's structure, and relaxing or resizing it with learned potentials", "space_group": "P4_32_12", "cell": {"a": 6.717, "c": 18.312}, "sites": [["Ba", "4a", 0.1631, 0.1631, 0], ["Ba", "8b", 0.0729, 0.3455, 0.3864], ["In", "8b", 0.0799, 0.1665, 0.7956]]}}, "notes_on_the_results": {"notes": ["Learned potentials relaxed some other structures of this formula and put them higher, and DFT didn't calculate them, so one may still be lower. The nearest is in space group I4/mmm, and is estimated to lie about 55 meV per atom higher.", "The relaxed crystal is itself among the listed phases, one built by analogy with a form of Ba₃Sn₂.", "The magnetic order is undecided, since the lowest states are too close to rank with confidence. DFT often gives a metal weak moments that the real one lacks, so this one's may not be real."]}, "run_times": {"relaxation_and_ground_state": ["The learned potential PET-MAD, first guess at the structure, which DFT may not use (20 atoms): 15 s on 4 vCPUs (AMD EPYC).", "r²SCAN single point, 2 runs (20 atoms): 22 s (64 k-points, light settings) and 93 s (16 k-points, spin-polarised) on 4 vCPUs.", "r²SCAN single point, 8 runs (spin-polarised, light settings): from 19 s to 4.0 min (both of those: 20 atoms, 64 k-points) on 16 vCPUs, summing to 11 min.", "r²SCAN relaxation, 5 runs (20 atoms): from 25 s (50 k-points, 5 steps) to 2.6 min (50 k-points, spin-polarised, 5 steps) on 16 vCPUs, summing to 5.4 min.", "r²SCAN single point with band energies (20 atoms, 128 k-points, bands at 40 k-points, spin-polarised): 2.8 min on 16 vCPUs (Intel Xeon).", "Together these used 5.2 vCPU-hours."]}}